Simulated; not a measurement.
{"formula": "Bi2InS4Cl", "space_group": "C2/m", "property": "electric field gradients and quadrupole couplings", "method": {"name": "r²SCAN+rVV10", "program": "dft", "known_error": "In our tests on 74 crystals, 83 quadrupole couplings of various elements lay typically 10% from the measured ones, and within 25% four times in five, though small ones can be far off."}, "notes": ["The gradients are for atoms at rest. Vzz is the tensor's principal value of largest size. A coupling is the size of eQVzz/h, for the isotope's tabulated quadrupole moment Q (Stone, IAEA, INDC(NDS)-0833, 2021, and for Bi arXiv:2503.19488). A site's number counts its element's sites in the structure's order. The gradients are calculated with harder PAW data than usual, which can change the gradients at elements other than Bi by about a tenth.", "Spin–orbit coupling is left out, which can move the gradients at and beside Bi and In. In our tests it moved some heavy elements' by next to nothing, and Bi's in Bi₂Se₃ by over half.", "The remaining notes are on the crystal's structure and ground state.", "Without spin–orbit coupling, the gap in r²SCAN+rVV10 of a compound of Pb, Bi or Po can be far wider than the real one, as it is in PbTe and Bi₂Te₃.", "With spin–orbit coupling a gap in r²SCAN+rVV10 is usually too narrow, so it needn't be nearer the real one than the gap without."], "caution": "Some of these results are doubtful; see the notes after them.", "values": {"sites": {"Bi": {"Vzz_1e21_V_per_m2": -19.9, "asymmetry": 0.88, "Vzz_axis": "at 54° to its shortest bond (to S)", "isotope": "209Bi", "quadrupole_coupling_size_MHz": 203, "highest_NQR_line_MHz": 31.6}, "In": {"Vzz_1e21_V_per_m2": -4.86, "asymmetry": 0.71, "isotope": "115In", "quadrupole_coupling_size_MHz": 90.7, "highest_NQR_line_MHz": 14.5}, "S1": {"Vzz_1e21_V_per_m2": -4.33, "asymmetry": 0.04, "isotope": "33S", "quadrupole_coupling_size_MHz": 7.27, "highest_NQR_line_MHz": 3.63}, "S2": {"Vzz_1e21_V_per_m2": -2.4, "asymmetry": 0.5, "isotope": "33S", "quadrupole_coupling_size_MHz": 4.03, "highest_NQR_line_MHz": 2.1}, "Cl": {"Vzz_1e21_V_per_m2": -7.93, "asymmetry": 0.56, "isotope": "35Cl", "quadrupole_coupling_size_MHz": 15.7, "highest_NQR_line_MHz": 8.23}}}, "structure": {"cell": {"a": 12.382, "b": 3.908, "c": 8.47, "beta": 115.01}, "sites": [["Bi", "4i", 0.2035, 0, 0.7234], ["In", "2a", 0, 0, 0], ["S", "4i", 0.1623, 0, 0.3179], ["S", "4i", 0.3749, 0, 0.0549], ["Cl", "2d", 0, 0.5, 0.5]], "relaxed_in": "r²SCAN+rVV10", "starting_structure": "a calculated one from the Materials Project"}, "ground_state": {"method": "r²SCAN+rVV10", "program": "dft", "energy_above_hull_meV_per_atom": 0, "magnetic_order": "none"}, "notes_on_the_results": {"notes": ["By Löwdin's projections, Bi's p orbital along the axis of Vzz holds 0.74 electrons, and the two across it 0.68 each on average. These counts move charge from anions to cations, so they compare only between sites with like neighbours, and to about 0.03 electron. In our tests an imbalance of under 0.2 electron followed the gradient poorly.", "Where the asymmetry is near 1, Vzz's sign and axis say little."]}, "run_times": {"this_property": ["r²SCAN+rVV10 single point with electric field gradients (8 atoms, 240 k-points, 800 eV cutoff): 39 s on 4 vCPUs (AMD EPYC).", "r²SCAN+rVV10 single point (8 atoms, 240 k-points): 20 s on 4 vCPUs (AMD EPYC).", "Together these used 3.9 vCPU-minutes."]}}